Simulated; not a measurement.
{"formula": "Cs2CuU3O12", "space_group": "R-3m", "property": "magnetic ground state among collinear orders", "method": {"name": "r²SCAN", "program": "dft", "known_error": "On oxides and halides that come out as metals without a U in our tests, it told rightly whether a magnet has a net moment or is an antiferromagnet in 25 of 44, and gave moments to 32 of 38 that have no magnetic order. Its competing phases and elements may have used any of our builds. Put on one zero, their energies agreed within 0.13 meV per atom in nine of ten, but about one magnetic run in fifty ended in another state."}, "notes": ["The moments are spins alone, and a site's is that within a sphere whose radius is about 0.4 of its atom's shortest bond.", "A label such as O1 counts that element's sites, in the structure's order.", "The values with spin–orbit coupling rest on a further run, with no atom moved and the spins started along c. All the others leave it out.", "The polarisation is averaged over about 0.1 eV.", "Without a U, r²SCAN can turn an insulating oxide or halide with moments into a metal.", "r²SCAN can give a metal moments that are too large, or that the real one lacks, and can choose the wrong order."], "caution": "Some of these results are doubtful; see the notes after them.", "values": {"magnetic_order": "ferromagnetic", "kind_of_order_is_decided_in_this_method": true, "net_moment_μB_per_formula_unit": 1.58, "magnetisation_T": 0.059, "site_moments_μB": {"Cu": 0.86, "U": 0.03, "O1": 0.09}, "spin_polarisation_at_fermi_level_percent": 38, "with_spin_orbit": {"sizes_of_spin_moments_μB": {"Cu": 0.92}, "net_spin_moment_μB_per_formula_unit": 1.82}, "without_it_on_the_same_k_points": {"sizes_of_spin_moments_μB": {"Cu": 0.86}, "net_spin_moment_μB_per_formula_unit": 1.58}, "list_of_orders": [{"order": "parallel spins", "energy_meV_per_magnetic_atom": 0}, {"order": "spins opposed in 1/6 of the Cu–Cu pairs at 7.40 Å", "energy_meV_per_magnetic_atom": 8.6}, {"order": "spins opposed in 1/3 of the Cu–Cu pairs at 7.40 Å", "energy_meV_per_magnetic_atom": 18.4}, {"order": "spins opposed in 2/3 of the Cu–Cu pairs at 7.40 Å", "energy_meV_per_magnetic_atom": 31}, {"order": "spins opposed in all of the Cu–Cu pairs at 7.40 Å", "energy_meV_per_magnetic_atom": 45}]}, "structure": {"cell": {"a": 7.88, "c": 17.517}, "sites": [["Cs", "6c", 0, 0, 0.3709], ["Cu", "3a", 0, 0, 0], ["U", "9d", 0.5, 0, 0.5], ["O", "18h", 0.1178, 0.8822, 0.9376], ["O", "18h", 0.1265, 0.8735, 0.1982]], "relaxed_in": "r²SCAN", "starting_structure": "a calculated one from the Alexandria database"}, "ground_state": {"method": "r²SCAN", "program": "dft", "energy_above_hull_meV_per_atom": 77}, "notes_on_the_results": {"notes": ["By their coarse meshes of k-points, the list's energies can be several meV off.", "This is the lowest state found from eight collinear starts. The list's distances and energies, per Cu, are from rougher runs with fewer k-points, on the structure relaxed from parallel spins. With the two compared states relaxed and with the full k-points, the best other state of short period (spins opposed in 1/3 of the pairs at 7.40 Å) lies 12.4 meV per Cu higher. An order that turns over less often, as with two layers up and two down, or unevenly, as with one spin in four, lies closer to parallel spins, at +8.8 meV per Cu with the full k-points, but isn't counted as the best other state. The list leaves out the state without moments, which lies at +243.", "The ground state's Fermi level lies about 0.2 eV below a gap of about 0.6 eV, with 1 hole between them for every 18 atoms. It isn't a half-metal: the minority spin has a gap of 0.66 eV, but the Fermi level lies 0.19 eV below it."]}}